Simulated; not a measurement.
{"formula": "Cs2GaH3P4O14", "space_group": "P2_1/c", "property": "surface energy and band edges", "of": {"face": "(0 1 0)", "termination": "O (out of CsO), with H at 0.77 Å, PO at 1.47 Å, O at 1.63 Å, 2 O at 2.15 Å, Cs (out of CsO) at 2.52 Å and P at 2.73 Å beneath it as cut"}, "method": {"name": "r²SCAN on a slab", "program": "dft"}, "notes": ["The cut isn't flat, but goes round some atoms.", "The cut breaks 18.8 Cs–O (3.14 to 3.77 Å) and 2.3 H–O (1.20 Å) bonds per nm², besides 2.3 H···O (1.53 Å) hydrogen bonds, for the two new faces together.", "The slab is bare and stoichiometric. A learned potential (PET-OMat) chose its cut and starting positions, from which r²SCAN relaxed it, with its middle held.", "The remaining notes are on the crystal's structure and ground state.", "The gap in r²SCAN is typically 20 to 30% too narrow, by our tests."], "caution": "Some of these results are doubtful; see the notes after them.", "structure": {"cell": {"a": 5.089, "b": 7.975, "c": 17, "beta": 100.11}, "sites": [["Cs", "4e", 0.0208, 0.0938, 0.6357], ["Ga", "2a", 0, 0, 0], ["H", "2d", 0.5, 0, 0.5], ["H", "4e", 0.3443, 0.6866, 0.232], ["P", "4e", 0.3363, 0.5672, 0.6746], ["P", "4e", 0.4683, 0.224, 0.958], ["O", "4e", 0.1254, 0.0212, 0.1159], ["O", "4e", 0.2085, 0.7275, 0.7064], ["O", "4e", 0.2, 0.2055, 0.9841], ["O", "4e", 0.3033, 0.6409, 0.4864], ["O", "4e", 0.4381, 0.1395, 0.8714], ["O", "4e", 0.4738, 0.5899, 0.0545], ["O", "4e", 0.4725, 0.0373, 0.2424]], "relaxed_in": "r²SCAN", "starting_structure": "a calculated one from the Materials Project", "slab": {"atoms": 144, "thickness_A": 23.9, "surface_cell": {"a": 5.09, "b": 16.87, "gamma": 97.2}}}, "values": {"surface_energy_J_per_m2": null, "ionisation_energy_eV": null, "electron_affinity_eV": null}, "ground_state": {"method": "r²SCAN", "program": "dft", "energy_above_hull_meV_per_atom": 0, "magnetic_order": "none"}, "notes_on_the_results": {"notes": ["More than 3.5 Å below the face, neighbouring atoms move 0.8 Å against each other as the slab relaxes, so it may no longer be a piece of this crystal. So its figures are unreliable, and none is given as a value."], "on_the_method": {"known_error": "None applies, since it gives no value."}}, "run_times": {"this_property": ["The learned potential PET-OMat, first guess at the structure, which DFT may not use (48 atoms): 19 s on 4 vCPUs (AMD EPYC).", "The learned potential PET-OMat, screening and relaxations of candidate slabs, 6 runs: from 11 s (at most 128 atoms) to 19 min (at most 200 atoms, 9 faces) on 16 vCPUs (Intel Xeon), summing to 41 min.", "r²SCAN relaxation in a fixed cell, 6 runs (cell with vacuum): from 69 s (48 atoms, 12 k-points, 9 steps) to 9.1 min (240 atoms, 3 k-points, 16 steps) on 16 vCPUs (Intel Xeon), summing to 26 min.", "r²SCAN single point, 15 runs: from 15 s (48 atoms, 24 k-points) to 10 min (144 atoms, 33 k-points, cell with vacuum) on 16 vCPUs (Intel Xeon), summing to 42 min.", "r²SCAN single point (48 atoms, 6 k-points, cell with vacuum): 60 s on 4 vCPUs (Intel Xeon).", "r²SCAN single point with band energies, 4 runs: from 12 s (48 atoms, 18 k-points, bands at 1 k-point) to 10 min (240 atoms, 6 k-points, bands at 10 k-points, cell with vacuum) on 16 vCPUs (Intel Xeon), summing to 22 min.", "r²SCAN single point with band energies (48 atoms, 8 k-points, bands at 1 k-point): 19 s on 4 vCPUs (Intel Xeon).", "HSE06 single point, 2 runs (48 atoms): 25 s (8 k-points) and 69 s (6 k-points, cell with vacuum) on 16 vCPUs (Intel Xeon).", "Together these used 36 vCPU-hours.", "These runs were for 5 cuts of its faces together."]}}